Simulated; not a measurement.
{"formula": "Bi2GeO5", "space_group": "Cmc2_1", "property": "pair of antisites", "of": {"defect": "Bi and Ge on each other's sites", "charge": 0}, "method": {"name": "r²SCAN supercell, relaxed in a fixed cell", "program": "dft", "known_error": "It wasn't checked against measurement; in seven tests a larger cell changed it by up to 0.34 eV, and may change it by more where the two atoms aren't neighbours or leave their sites."}, "notes": ["Two nearby atoms of unlike elements, from among Bi and Ge, were exchanged in a supercell of 96 atoms that repeats every 10.8 Å, and all atoms were relaxed in the fixed cell.", "Only the neutral defect was calculated, though in a crystal with a gap a charged one may cost less.", "The values leave out spin–orbit coupling.", "The remaining notes are on the crystal's structure and ground state.", "With spin–orbit coupling a gap in r²SCAN is usually too narrow, so it needn't be nearer the real one than the gap without."], "caution": "The crystal's structure or ground state is in some doubt; see the notes after the results.", "structure": {"cell": {"a": 15.722, "b": 5.519, "c": 5.401}, "sites": [["Bi", "8b", 0.1684, 0.2193, 0], ["Ge", "4a", 0, 0.3138, 0.4578], ["O", "4a", 0, 0.4163, 0.7719], ["O", "8b", 0.0959, 0.1682, 0.4065], ["O", "8b", 0.2481, 0.0146, 0.7236]], "relaxed_in": "r²SCAN", "starting_structure": "a calculated one from the Materials Project"}, "values": {"energy_to_exchange_two_nearby_atoms_eV": 1.84}, "ground_state": {"method": "r²SCAN", "program": "dft", "energy_above_hull_meV_per_atom": 9, "magnetic_order": "none"}, "notes_on_the_results": {"notes": ["The cheapest pair is Bi–Ge (3.66 Å), whose exchange takes 1.84 eV.", "The mean distance to the atoms that were nearest to each site goes from 2.24 to 1.80 Å with Ge on Bi's site (3 O) and from 1.76 to 2.18 Å with Bi on Ge's site (4 O, which end at 2.06 to 2.30 Å). The distances that shorten by 0.4 Å or more, to under 3.6 Å, are 1 Ge–O from 2.49 to 1.71 Å, 2 Ge–O from 2.28 to 1.80 Å, 2 Bi–O from 3.62 to 3.17 Å, 1 Ge–O from 4.04 to 2.82 Å, 1 O–O from 3.99 to 2.75 Å, 1 O–O from 4.48 to 3.01 Å and 5 more, which may include new bonds. One O atom moves by 2.0 Å.", "The crystal's gap in r²SCAN is 3.01 eV, and the swap leaves no level deep in it, and no free electrons or holes.", "A learned potential (PET-OMat) finds the crystal itself ready to distort, which may be its own error, so DFT started from the undistorted crystal. Other minima weren't looked for, and one may be lower. Also relaxed: Bi–Ge (3.96 Å), 0.31 eV higher; Bi–Ge (3.98 Å), 1.40 eV higher; Bi–Ge (3.70 Å), 1.89 eV higher.", "The remaining notes are on the crystal's structure and ground state.", "Learned potentials relaxed some other structures of this formula and put them higher, and DFT didn't calculate them, so one may still be lower.", "Without spin–orbit coupling, a wide gap in r²SCAN of an oxide of Bi is typically within about 10% of the measured edge of absorption."]}, "run_times": {"this_property": ["The learned potential PET-OMat, relaxations of a supercell with an antisite pair (96 atoms, 4 defect positions): 1.7 min on 16 vCPUs (AMD EPYC).", "r²SCAN relaxation in a fixed cell, 5 runs (96 atoms, 4 k-points): from 40 s (6 steps) to 1.9 min (20 steps) on 16 vCPUs (AMD EPYC), summing to 7.4 min.", "r²SCAN single point, 9 runs (96 atoms): from 31 s (4 k-points, spin-polarised) to 67 s (16 k-points) on 16 vCPUs (AMD EPYC), summing to 6.5 min.", "r²SCAN single point, 2 runs (16 atoms): 9 s (24 k-points) and 15 s (96 k-points) on 4 vCPUs (AMD EPYC).", "Together these used 4.2 vCPU-hours.", "Its runs, timed or not, include those on the perfect crystal."]}}